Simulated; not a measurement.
{"formula": "Pd2CuIn", "space_group": "I4/mmm", "property": "optical response and colour of a metal", "method": {"name": "r²SCAN", "program": "dft", "known_error": "In our tests on 21 metals, its reflectance near 633 nm missed the measured one by 4 percentage points in the median, but by 19 to 28 in copper, TiN and AuAl₂, and in an earlier test by 38 in VN."}, "notes": ["The spectrum is that of independent particles, without local fields or spin–orbit coupling. The free electrons' damping isn't calculated, but taken as 0.1 eV. The transitions between bands are smeared by 0.1 eV, and their lifetimes, which would smooth peaks and dips, are left out.", "A reflectance is a flat surface's at normal incidence, and the colour is that of its mirror reflection in daylight. They and ε are means over polarisations. The film is free-standing and has that mean ε, and the sunlight is AM1.5G. The sphere is far smaller than the wavelength, and a value for a range is a mean over photon energy.", "r²SCAN puts the filled d bands of Cu too high, so any transitions from them begin too low, in a true metal by some tenths of an eV.", "The lowest plasmon is taken as the first energy at which ε₁ rises through zero with an ε₂ under 2, or under 5 if that zero is sharp."], "caution": "The crystal's structure or ground state is in some doubt; see the notes after the results.", "structure": {"cell": {"a": 4.095, "c": 7.264}, "sites": [["Pd", "4d", 0, 0.5, 0.25], ["Cu", "2a", 0, 0, 0], ["In", "2b", 0, 0, 0.5]], "relaxed_in": "r²SCAN", "starting_structure": "a calculated one from the Open Quantum Materials Database"}, "values": {"unscreened_plasma_energy_of_free_electrons_eV": 7.07, "least_unscreened_plasma_energy_over_polarisations_eV": 6.17, "polarisation_of_plasmon_and_onset": "along c", "lowest_plasmon_eV": null, "interband_onset_eV": null, "reflectance_percent": {"450 nm": 53, "550 nm": 57, "633 nm": 59, "650 nm": 60}, "permittivity_at_633_nm": {"ε1": -5.8, "ε2": 14}, "interband_ε2": {"0.5 eV": 16, "0.75 eV": 12, "1 eV": 14, "1.25 eV": 13, "1.5 eV": 13, "2 eV": 13, "3 eV": 8.1, "5 eV": 5.8}, "plasmonic_quality_−ε1/ε2_at_633_nm": 0.42, "colour_CIELAB": {"L*": 80, "a*": -1, "b*": 4, "C*": 4}, "sunlight_absorbed_by_an_opaque_piece_percent": 33, "daylight_through_a_10_nm_film_percent": 31, "width_of_hyperbolic_range_eV": 0.0, "absorption_of_a_small_sphere_in_water_um2_per_um3": {"400 to 700 nm": 24, "700 to 1350 nm": 5.5}, "mean_interband_ε2_from_800_to_2500_nm": 13}, "ground_state": {"method": "r²SCAN", "program": "dft", "energy_above_hull_meV_per_atom": 0, "magnetic_order": "none"}, "notes_on_the_results": {"notes": ["The free electrons' plasma energy is 7.07 eV (6.2 across c and 8.6 along c). The plasmon is given for light polarised along c, where the crystal conducts best. That polarisation's ε₁ first rises through zero at 7.46 eV, but with an ε₂ of 3.5 that is too damped to count as a plasmon. With such a loss a zero counts only if its width is under a fifth of its energy, and this one's width is more than that energy. That polarisation has no plasmon up to 24 eV.", "For light polarised along c, the ε₂ of the transitions between bands is already over 1 at 0.3 eV, the lowest energy that is looked at, so no onset is given.", "At 633 nm, by axis, ε is −4.2 + 16i across c and −9.0 + 9.7i along c. Depending on the polarisation, it reflects 56% across c and 66% along c, a contrast of 10 points.", "The absorption of a small sphere of it in water has no strong, clear peak between 0.5 and 5 eV, but rises to 66 μm² per μm³ by 5 eV. The sphere's plasmon needs ε₁ near −3.5 and a small ε₂.", "From 6.28 eV to 7.46 eV, ε₁ is negative for one polarisation and positive for another, and that is the widest of several such stretches. But to count as hyperbolic it has to be larger in size than ε₂ in both, and no such range is 0.05 eV wide. Within that stretch it comes nearest at 6.85 eV, where ε is 0.42 + 4.0i across c and −0.41 + 3.8i along c.", "The remaining notes are on the crystal's structure and ground state.", "Learned potentials relaxed some other structures of this formula and put them higher, and DFT didn't calculate them, so one may still be lower."]}, "run_times": {"this_property": ["r²SCAN single point with independent-particle optics (4 atoms, 972 k-points, 30 empty bands): 5.4 min on 4 vCPUs (AMD EPYC)."]}}